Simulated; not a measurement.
{"formula": "BaLaCuSe3", "space_group": "Cmcm", "property": "Seebeck coefficient against doping and temperature", "of": {"carriers": "electrons"}, "method": {"name": "Boltzmann equation at a constant relaxation time, on HSE06's bands with spin–orbit coupling, as our own script fitted them to its levels and r²SCAN's", "program": "The DFT code and BoltzTraP2 26.3.1", "known_error": "In our only tests with gaps over 1 eV in r²SCAN, on three oxides and TiCoSb, whose gaps reach 2.2 eV, it fell short of all 14 measured coefficients, typically by a third. Our checks add no k-points between the lines that a note describes, so a value can occasionally be off by several times what they show, above all where many bands cross near an edge, as in a supercell."}, "notes": ["Each mass is that of one parabolic band with as many electrons and the same conductivity or Seebeck coefficient.", "The values without an axis are for grains of all orientations side by side.", "While one sign of carrier conducts, the coefficient depends on how the relaxation time changes with energy, and not on its length. The second set of values has scattering in proportion to the density of states, which in doped crystals missed measurements by more, nearly always falling short, and sometimes had the wrong sign.", "The highest power factor is sought among the dopings of 10¹⁷ to 10²¹ per cm³ that give the coefficient the carriers' own sign, and leave the Fermi level within 0.5 eV of the gap.", "Doping only moves the Fermi level in the static crystal's bands, which is crude at 10²¹ per cm³. Phonon drag and polarons are left out, and whether the crystal can be so doped or so heated isn't calculated.", "The remaining notes are on the crystal's structure and ground state.", "r²SCAN+rVV10 puts Cu's and Ag's filled d levels too high, so such a compound's gap is typically 0.6 to 1.1 eV too narrow, and can close."], "caution": "Some of these results are doubtful; see the notes after them.", "structure": {"cell": {"a": 4.277, "b": 13.887, "c": 11.127}, "sites": [["Ba", "4c", 0, 0.2545, 0.25], ["La", "4a", 0, 0, 0], ["Cu", "4c", 0, 0.5333, 0.25], ["Se", "4c", 0, 0.9312, 0.25], ["Se", "8f", 0, 0.3606, 0.5731]], "relaxed_in": "r²SCAN+rVV10", "starting_structure": "a calculated one from the Open Quantum Materials Database"}, "values": {"net_doping_per_cm3": [1e+18, 1e+19, 1e+20, 1e+21], "seebeck_coefficient_microvolt_per_K": {"300 K": [-422, -229, -78, null], "600 K": [-512, -316, -139, null], "900 K": [-566, -369, -183, null]}, "seebeck_coefficient_with_scattering_by_density_of_states_microvolt_per_K": {"300 K": [-378, -188, -52, null], "600 K": [-465, -270, -100, null], "900 K": [-516, -320, -138, null]}, "seebeck_coefficient_by_axis_microvolt_per_K": {"a": {"300 K": [-422, -229, -78, null], "600 K": [-513, -317, -139, null], "900 K": [-568, -371, -185, null]}, "b": {"300 K": [-423, -231, -78, null], "600 K": [-513, -317, -139, null], "900 K": [-566, -369, -181, null]}, "c": {"300 K": [-420, -228, -77, null], "600 K": [-510, -314, -137, null], "900 K": [-564, -367, -180, null]}}, "conductivity_over_relaxation_time_1e18_per_ohm_m_s": {"300 K": [0.052, 0.52, 5.1, null], "600 K": [0.051, 0.51, 5.0, null], "900 K": [0.05, 0.5, 4.9, null]}, "conductivity_over_relaxation_time_by_axis_1e18_per_ohm_m_s": {"a": {"300 K": [0.082, 0.82, 7.9, null], "600 K": [0.08, 0.8, 7.8, null], "900 K": [0.079, 0.79, 7.7, null]}, "b": {"300 K": [0.041, 0.41, 4.0, null], "600 K": [0.04, 0.4, 3.9, null], "900 K": [0.039, 0.39, 3.9, null]}, "c": {"300 K": [0.034, 0.34, 3.2, null], "600 K": [0.033, 0.33, 3.2, null], "900 K": [0.032, 0.31, 3.1, null]}}, "undoped_seebeck_coefficient_microvolt_per_K": {"900 K": -450}, "undoped_seebeck_coefficient_with_scattering_by_density_of_states_microvolt_per_K": {"900 K": -910}, "undoped_seebeck_coefficient_by_axis_microvolt_per_K": {"a": {"900 K": -588}, "b": {"900 K": -351}, "c": {"900 K": -280}}, "undoped_conductivity_over_relaxation_time_1e18_per_ohm_m_s": {"900 K": 4.9e-05}, "undoped_conductivity_over_relaxation_time_by_axis_1e18_per_ohm_m_s": {"a": {"900 K": 7.1e-05}, "b": {"900 K": 4.1e-05}, "c": {"900 K": 3.4e-05}}, "undoped_carriers_of_each_sign_per_cm3": {"900 K": 680000000000000.0}, "fermi_level_above_the_conduction_band_bottom_eV": {"300 K": [-0.06, 0.01, 0.13, null], "600 K": [-0.18, -0.05, 0.11, null], "900 K": [-0.32, -0.13, 0.08, null]}, "conductivity_mass_in_electron_masses": {"300 K": [0.54, 0.54, 0.56, null], "600 K": [0.55, 0.55, 0.57, null], "900 K": [0.57, 0.57, 0.58, null]}, "seebeck_mass_in_electron_masses": {"300 K": [0.57, 0.57, 0.58, null], "600 K": [0.58, 0.58, 0.59, null], "900 K": [0.59, 0.59, 0.59, null]}, "highest_power_factor_over_relaxation_time_1e10_W_per_m_K2_s": {"300 K": 3.4, "600 K": 9.6, "900 K": 17}, "doping_at_that_power_factor_per_cm3": {"300 K": 4e+19, "600 K": 1e+20, "900 K": 2e+20}, "seebeck_coefficient_at_that_power_factor_microvolt_per_K": {"300 K": -133, "600 K": -129, "900 K": -135}, "gap_of_these_bands_eV": 1.87}, "ground_state": {"method": "r²SCAN+rVV10", "program": "dft", "energy_above_hull_meV_per_atom": 0, "magnetic_order": "none"}, "notes_on_the_results": {"notes": ["The bands are r²SCAN's, corrected by a fit to HSE06's own levels at 48 k-points. Near the edges the fit misses a point that is left out of it by about 9 meV, on average.", "The bands have a gap of 1.87 eV, against a gap of 1.39 eV in r²SCAN with spin–orbit coupling. HSE06 places f bands only roughly, so these results would be unreliable if the narrow f bands of La lay near a band edge, which this calculation doesn't tell.", "Within 0.3 eV of their bottom, the conduction bands have minima at the zone-boundary point k = (0, 1, 0) (one valley). Here k is in the reciprocal axes of the conventional cell. Valleys with a barrier of under 15 meV between them count as one. Where two bands cross, the interpolation can make the crossing look like a valley.", "The sums count the calculated bands' states within 1.2 eV of the band edges, with BoltzTraP2's limit on the Fermi function's argument (fd._FD_XMAX) set to 60. For the second set, our script finds the mean squared velocity at each energy in bins of 0.005 meV, on up to eight randomly shifted k-meshes.", "BoltzTraP2 interpolated the bands from 522 k-points that symmetry leaves distinct, and misses further points near the edges by about 1 meV. The crystal's lattice planes lie up to 11.1 Å apart, so each k-point near a band edge was put on a line of 16 across the zone, at right angles to those planes. As a check, the sums were repeated with lines of half as many, and with a Fourier series that is smoother from one line to the next, each time with other random shifts. That changes the given tables of Seebeck coefficients and conductivities by 2% or less, with a coefficient's size taken as at least 86 μV/K and at most 500.", "The undoped values hang on the gap, and the coefficient above all on the assumption that electrons and holes have the same relaxation time. At 900 K they hold only for a perfect crystal, since a real one's defects can outnumber so few carriers. At 300 and 600 K so few carriers cross the gap that they aren't given.", "A null Seebeck coefficient at one doping is where the Fermi level would lie over 0.5 eV beyond the gap, which wasn't calculated."]}, "run_times": {"this_property": ["r²SCAN single point, 2 runs (12 atoms): 12 s (40 k-points) and 23 s (108 k-points) on 4 vCPUs (AMD EPYC).", "r²SCAN single point with band energies (12 atoms, 40 k-points, bands at 53 k-points): 11 s on 16 vCPUs (AMD EPYC).", "r²SCAN single point with band energies (12 atoms, 40 k-points, bands at 8 k-points): 17 s on 4 vCPUs (AMD EPYC).", "r²SCAN+SOC single point with band energies, 6 runs (12 atoms, 40 k-points): from 11 s (bands at 6 k-points) to 57 s (bands at 48 k-points) on 16 vCPUs, summing to 3.5 min.", "Gaussian-process model of a hybrid's correction to the bands, 4 runs: 1 to 2 s each on 4 vCPUs (AMD EPYC), summing to 7 s.", "HSE06+SOC single point with band energies, 4 runs (12 atoms, 12 k-points, light settings): from 2.0 min to 2.6 min (both of those: bands at 9 k-points) on 32 vCPUs (Intel Xeon), summing to 8.9 min.", "r²SCAN+SOC single point with band energies, 5 runs (12 atoms, 40 k-points, bands at 79 k-points): 1.8 to 2.5 min each on 16 vCPUs (Intel Xeon), summing to 10 min.", "BoltzTraP2, band interpolation and Boltzmann transport, 3 runs (12 atoms, 10 bands): from 13 s (278 irreducible k-points) to 16 s (522 irreducible k-points) on 4 vCPUs (AMD EPYC), summing to 45 s.", "BoltzTraP2, band interpolation and search for valleys (12 atoms, 10 bands, 133 irreducible k-points): 3 s on 4 vCPUs (AMD EPYC).", "Together these used 8.6 vCPU-hours."]}}